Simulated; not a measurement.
{"material": "amorphous Hf₅₆Ba₄₄ oxynitride with 33% N", "family": "amorphous high-κ oxides", "design": {"base": "Hf", "second": "Ba", "second_percent": 44, "third": null, "third_percent": 0, "fourth": null, "fourth_percent": 0, "nitrogen": 33}, "nominal_atomic_percent": {"Ba": 18.81, "Hf": 23.94, "N": 18.89, "O": 38.36}, "method": "One cell of this glass, which learned potentials quenched from the melt and DFT then relaxed. One cell's values scatter about the glass's. Springs kept the hot anions from pairing. So fast a quench leaves more disorder than a real glass has, and the composition may really crystallise or unmix. VASP then calculated the cells in r²SCAN+rVV10 at one k-point, without spin. A cell counts as relaxed if no force is over 0.15 eV/Å. A learned potential proposes how the ions follow a strain or a field, and directions in which it slides are pinned. That can leave one cell's modulus a fifth too high. The moduli are Voigt's averages, an upper bound. Neighbours are counted within 1.32 times the cation's usual distance to its three nearest anions, and their means are over the cations. The mean bond length averages each kind of bond's median. The formation energy is from the elements' crystals and molecules, whose runs had their own cutoff and k-meshes, with no correction. The electrons' responses are plain r²SCAN's. The spectrum is of independent electrons on a finer mesh, with the empty bands raised by HSE06's shift. Tauc's line is fitted where α is 30,000 to 200,000 per cm, and no gap is given where it ends well below the cells' lowest transitions. The index is at 633 nm, from ε∞ in a finite field, with that spectrum's dispersion.", "check_against_measurements": {"summary": "Against measurements on dense films and bulk glasses of oxides and oxynitrides, this method's mean error, and its root-mean-square error in a change, were: density 1% low and 5% (45 cases); Young's modulus 18% low and 21% (29 cases); index 1% high and 3% (34 cases); dielectric constant κ 3% low and 37% (76 cases); Tauc gap 13% low and 23% (31 cases, and 1 with no value). Over amorphous materials of all sorts, they were 1% high and 2% for 50 bond lengths, and 1% high and 13% for 53 coordination numbers. No formation energy or thermal conductivity was compared.", "properties": {"density": {"bar": "met", "least_change_taken_as_resolved": "12%"}, "Young's modulus": {"bar": "missed, with an error in a change of 21% (23% among films), against a bar of 11% and 64% for predicting no change", "least_change_taken_as_resolved": "26%"}, "refractive index": {"bar": "missed, with an error in a change of 4.1% among films, against a bar of 3.5% and 19% for predicting no change", "least_change_taken_as_resolved": "7%"}, "dielectric constant κ": {"bar": "missed, with an error in a change of 37% (45% among films), against a bar of 15% and 90% for predicting no change", "least_change_taken_as_resolved": "57%"}, "Tauc gap": {"bar": "missed, with an error in a change of 23%, against a bar of 9% and 39% for predicting no change", "least_change_taken_as_resolved": "26%"}, "mean bond length": {"bar": "missed, with an error in a change of 2.7% among films, against a bar of 2% and 22% for predicting no change", "least_change_taken_as_resolved": "4%"}, "mean coordination number": {"bar": "missed, with an error in a change of 13% (15% among films), against a bar of 10% and 69% for predicting no change", "least_change_taken_as_resolved": "17%"}}}, "atoms_in_the_cell": {"Ba": 19, "Hf": 23, "N": 18, "O": 38}, "density_g_per_cm3": 7.433, "youngs_modulus_gpa": 76.434, "mean_coordination": 5.81, "mean_bond_length_angstrom": 2.443, "formation_energy_ev_per_atom": -2.787, "bulk_modulus_gpa": 75.767, "shear_modulus_gpa": 28.694, "failures": [], "structure_from_the_learned_potential": {"cubic_cell_side_angstrom": 12.01, "positions_angstrom": {"Ba": [[11.429, 2.442, 1.789], [6.064, 11.329, 5.521], [0.707, 10.664, 6.825], [0.242, 7.847, 9.34], [9.145, 0.121, 8.101], [3.451, 6.408, 10.445], [9.351, 9.114, 2.509], [11.019, 2.145, 6.039], [9.631, 8.889, 6.272], [4.342, 5.615, 6.868], [7.107, 4.376, 1.005], [0.464, 9.724, 0.834], [2.958, 1.594, 7.456], [5.81, 8.585, 0.326], [9.193, 2.973, 10.254], [3.089, 9.804, 3.744], [0.933, 3.356, 9.93], [9.137, 0.057, 3.966], [6.76, 7.27, 4.043]], "Hf": [[7.35, 5.851, 9.486], [6.67, 8.55, 8.634], [9.022, 0.329, 0.463], [0.553, 6.029, 1.082], [10.13, 5.411, 3.326], [9.157, 9.6, 10.239], [5.831, 1.04, 1.808], [7.955, 3.304, 4.387], [4.012, 9.745, 7.983], [9.684, 5.445, 7.189], [5.203, 2.716, 10.18], [1.756, 3.8, 4.529], [3.3, 0.071, 11.875], [11.971, 11.826, 10.021], [6.81, 2.803, 7.452], [6.184, 11.835, 10.384], [9.124, 6.988, 0.054], [2.799, 1.191, 2.795], [4.851, 3.478, 4.087], [0.745, 5.242, 7.094], [0.574, 7.096, 4.55], [3.55, 6.297, 2.722], [3.08, 3.815, 0.777]], "N": [[1.9, 5.775, 5.442], [5.453, 10.066, 9.443], [11.307, 6.643, 6.682], [1.132, 4.176, 0.449], [4.041, 5.645, 0.918], [6.751, 1.333, 8.964], [5.636, 6.804, 9.037], [8.105, 11.214, 10.938], [1.535, 6.99, 2.679], [3.095, 3.695, 2.919], [7.945, 7.873, 10.32], [7.779, 7.433, 1.423], [0.42, 0.903, 8.454], [10.51, 5.884, 1.377], [4.551, 0.555, 3.492], [3.574, 1.734, 0.964], [10.96, 10.19, 9.33], [6.484, 2.647, 2.995]], "O": [[11.935, 4.565, 3.724], [6.188, 1.677, 11.776], [4.957, 3.265, 8.169], [3.491, 3.631, 10.716], [4.555, 8.031, 2.811], [6.298, 3.802, 5.665], [8.272, 6.819, 7.716], [7.914, 1.722, 6.023], [5.393, 8.814, 6.879], [10.498, 7.217, 4.023], [1.191, 1.822, 3.971], [8.131, 5.053, 3.346], [7.497, 11.95, 1.849], [3.534, 3.167, 5.533], [8.025, 4.202, 8.184], [8.271, 9.796, 8.257], [8.814, 5.344, 10.922], [1.598, 11.268, 11.101], [10.432, 11.406, 6.018], [9.652, 2.543, 3.682], [7.815, 9.721, 4.553], [9.4, 4.479, 5.532], [4.89, 5.487, 4.085], [11.003, 4.302, 8.212], [1.054, 3.359, 6.465], [3.533, 11.165, 6.706], [5.052, 11.243, 0.252], [0.955, 7.317, 11.67], [4.119, 0.806, 10.147], [9.007, 2.278, 0.664], [2.38, 8.821, 8.444], [10.677, 0.892, 11.083], [2.273, 11.47, 1.838], [0.971, 8.969, 4.891], [6.401, 4.282, 10.473], [10.367, 11.508, 1.665], [1.859, 5.514, 8.661], [10.145, 8.76, 11.874]]}}, "structure_relaxed_by_dft": {"cubic_cell_side_angstrom": 11.916, "positions_angstrom": {"Ba": [[11.364, 2.355, 1.734], [6.045, 11.279, 5.538], [0.691, 10.554, 6.778], [0.175, 7.777, 9.303], [9.106, 0.15, 8.025], [3.394, 6.378, 10.371], [9.175, 9.104, 2.491], [10.962, 2.16, 6.012], [9.603, 8.855, 6.178], [4.319, 5.586, 6.799], [7.051, 4.358, 1.014], [0.472, 9.596, 0.969], [2.955, 1.534, 7.401], [5.715, 8.447, 0.287], [9.113, 2.938, 10.185], [3.1, 9.777, 3.816], [0.925, 3.305, 9.818], [9.075, 0.141, 3.923], [6.703, 7.228, 4.1]], "Hf": [[7.293, 5.802, 9.426], [6.655, 8.445, 8.46], [8.935, 0.318, 0.461], [0.554, 5.944, 1.08], [10.021, 5.334, 3.305], [9.091, 9.531, 10.13], [5.787, 1.0, 1.781], [7.898, 3.292, 4.362], [3.971, 9.577, 7.861], [9.59, 5.445, 7.135], [5.173, 2.674, 10.095], [1.744, 3.774, 4.523], [3.271, 0.009, 11.799], [11.899, 11.715, 9.963], [6.758, 2.803, 7.39], [6.115, 11.709, 10.262], [9.082, 6.935, 0.045], [2.773, 1.209, 2.792], [4.823, 3.434, 4.05], [0.746, 5.245, 7.047], [0.518, 7.042, 4.484], [3.501, 6.276, 2.743], [3.075, 3.776, 0.761]], "N": [[1.916, 5.775, 5.392], [5.42, 9.994, 9.257], [11.209, 6.652, 6.655], [1.116, 4.082, 0.452], [3.995, 5.624, 0.933], [6.692, 1.335, 8.878], [5.573, 6.761, 9.018], [8.041, 11.136, 10.827], [1.505, 6.988, 2.632], [3.063, 3.618, 2.908], [7.916, 7.793, 10.199], [7.7, 7.353, 1.393], [0.461, 0.906, 8.404], [10.431, 5.8, 1.353], [4.51, 0.56, 3.497], [3.607, 1.696, 0.959], [10.879, 10.137, 9.188], [6.466, 2.588, 2.977]], "O": [[11.87, 4.619, 3.74], [6.163, 1.626, 11.683], [4.915, 3.264, 8.11], [3.46, 3.597, 10.63], [4.518, 7.994, 2.819], [6.255, 3.787, 5.618], [8.119, 6.817, 7.57], [7.895, 1.727, 5.982], [5.349, 8.629, 6.742], [10.345, 7.175, 3.98], [1.145, 1.803, 3.991], [8.01, 5.043, 3.346], [7.436, 11.772, 1.848], [3.527, 3.13, 5.513], [7.985, 4.196, 8.118], [8.226, 9.736, 8.162], [8.772, 5.284, 10.835], [1.573, 11.091, 11.047], [10.358, 11.371, 5.94], [9.637, 2.654, 3.619], [7.734, 9.707, 4.55], [9.348, 4.502, 5.469], [4.852, 5.451, 4.071], [10.917, 4.267, 8.11], [1.092, 3.348, 6.467], [3.489, 10.988, 6.568], [5.021, 11.083, 0.231], [0.954, 7.237, 11.583], [4.073, 0.782, 10.069], [8.903, 2.26, 0.696], [2.335, 8.697, 8.389], [10.614, 0.885, 11.034], [2.249, 11.394, 1.835], [0.864, 8.941, 4.778], [6.375, 4.227, 10.417], [10.303, 11.437, 1.67], [1.825, 5.495, 8.628], [10.088, 8.715, 11.771]]}}, "run_times": ["melt and quench on the learned potential PET-MAD-S 1.6 (with VASP's single points, to correct its pressure), 6 runs (96 to 103 atoms): 4,354 to 11,588 s each on 4 vCPUs (AMD EPYC, Intel Xeon).", "r²SCAN+rVV10 relaxation in VASP, 6 runs (96 to 103 atoms): 647 to 1,199 s each on 16 vCPUs (AMD EPYC).", "r²SCAN response to a field in VASP, 4 runs (96 to 103 atoms): 2,069 to 4,391 s each on 16 vCPUs (AMD EPYC, Intel Xeon).", "r²SCAN+rVV10 force constants in VASP, 4 runs (96 to 103 atoms): 705 to 1,352 s each on 16 vCPUs (AMD EPYC, Intel Xeon).", "r²SCAN+rVV10 elastic constants in VASP, 6 runs (96 to 103 atoms): 1,520 to 3,340 s each on 16 vCPUs (AMD EPYC, Intel Xeon).", "HSE06 levels in VASP, 4 runs (96 to 103 atoms): 320 to 754 s each on 16 vCPUs (AMD EPYC).", "r²SCAN optical spectrum in VASP, 4 runs (96 to 103 atoms): 841 to 2,044 s each on 16 vCPUs (AMD EPYC, Intel Xeon)."]}